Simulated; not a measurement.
{"step": "Al(C2H5)(acac)* → Al(C2H5)* + acac*", "abbreviations": {"acac": "acetylacetonate, C5H7O2"}, "face": "θ-CuAl₂(001)", "about": "Part of a network of reactions for the thermal atomic layer deposition of CuAl2 on itself. The slab was cut from the crystal at rev-vdW-DF2's lattice (a = 6.044, c = 4.870 Å), and is 7.1 Å thick, with its lowest 55% of atoms held and Al outermost. In rev-vdW-DF2 it had the lowest surface energy of 29 endings of 9 low-index faces that aren't polar, each in its smallest cell, at chemical potentials midway between those of the film's equilibria with its two neighbouring solids. In rev-vdW-DF2's tests of this slab with Cl, CO and an adatom, a finer k-mesh than the energies' moved an energy of adsorption by up to 0.07 eV (5.8%), a wider cell (where the site was the same) by 0.02 eV (1.8%), and more held layers by 0.10 eV (8.0%), where the percentages are of those energies' mean size. The film is taken to be this form of the crystal, though it may grow in another, or be amorphous.", "method": "Plane-wave PAW DFT in our DFT code. rev-vdW-DF2 made the structures and vibrations, from starts that learned potentials proposed, and r²SCAN+rVV10, optB88-vdW and RPBE are single points on those structures. optB88-vdW is close kin to rev-vdW-DF2, so their agreement shows little, and RPBE has no dispersion, so it binds large fragments too weakly. A star marks what is adsorbed. Each fragment is alone in its cell on a clean face, where a film that grows is crowded and rough. Energies are electronic, with no zero-point energy unless they say so. The slab is Al80Cu30, with its lowest 60 atoms held, in a cell of 1.83 nm² by 27.5 Å, with a dipole correction. Its k-mesh is 2×2 shifted for structures and 3×3 for energies, which are extrapolated from a Gaussian smearing of 0.2 eV. Each energy had a search for lower electronic states. rev-vdW-DF2's also tested for a magnet, and the other methods have spin only where it found one. Wavenumbers are with the slab held still, so by the reduced mass the stretch of a bond to one of its atoms is too low, by up to about half where that atom is much the lighter. Reactants and products are each at their lowest found, and apart, from runs that aren't among those timed here. Atoms count as bonded within 1.22 times the sum of their covalent radii plus 0.1 Å, and hollows of different stacking aren't told apart.", "search": "The learned potential PET-MAD began 32 scans, and refined the lowest. Another learned potential climbed from 32 copies of the lowest tops. DFT tried 3 of the lowest paths, and a lower one may exist. Moves between sites and conformers are taken to be faster than the step. One calculator jumped between all these structures, which is the likely cause of any warning on its trajectory's energy.", "known_errors": ["Against 15 barriers of small molecules on Ru, Rh, Ir and NiAl, derived from measurements (three are those of functionals that match molecular beams, one of them RPBE), the mean absolute error was 0.41 eV (46% of the mean size) in rev-vdW-DF2, 0.50 (55%) in r²SCAN+rVV10, 0.35 (39%) in optB88-vdW and 0.16 (18%) in RPBE. On average rev-vdW-DF2 put the 7 from the gas 0.56 eV (77%) too low, the 5 splittings on the surface 0.29 eV (31%) too low and the 3 recombinations 0.28 eV (22%) too high. In rev-vdW-DF2, 29 differences between them of over 0.2 eV (0.87 on average) were 58% off, and 86% had the right sign. So rev-vdW-DF2 missed our pass mark (0.2 eV and 25%, with differences under 50% off and 85% right in sign). RPBE met it. Trends between faces are barely tested. No measured case had a halogen, a precursor or a large ligand, or was on Mo or a silicide.", "In all 26 whole reactions that were checked against tabulated enthalpies (of metal halides, carbonyls and RuO₄), all four methods put the way from the gaseous precursor to the film too far uphill, by a mean 1.6 to 1.9 eV a molecule (47% to 57% of the mean size). Their spread doesn't show this error, and how it's shared among the steps is unknown.", "A random 162 steps were searched again on PET-MAD alone, about three times as hard and from another seed. In rev-vdW-DF2 its top was over 0.1 eV lower (about 14% of a typical barrier) in 24, and that much higher in 11. Only 10 of the lower ones were converged saddles that lead to the products, and those were at most 0.5 eV lower.", "As a test of the program alone, VASP made r²SCAN+rVV10 single points on the same structures for 1099 steps of smaller fragments without spin. Its barriers differed from our DFT code's by a mean 0.004 eV (0.6% of their mean size), and by at most 0.03."], "outcome": "The top is a saddle that was converged on DFT's forces, with a negative curvature along its mode. DFT relaxations from its two sides gave the structures before and after it. Those could stop at 0.05 eV/Å, so either may be a shelf and no true minimum. It's the highest point of a path of several stages, not all of which DFT followed. The reactants are still whole on both sides of this saddle, so it only changes how they're bound. A further search went on from there towards the products, and its top lies 0.03 eV lower in rev-vdW-DF2.", "top_above_the_reactants_eV": {"rev-vdW-DF2": 0.87, "r²SCAN+rVV10": 0.99, "optB88-vdW": 0.87, "RPBE": 0.91, "range": "0.12 eV, 13% of their mean size (0.12 eV without RPBE)"}, "reaction_energy_eV": {"rev-vdW-DF2": 0.54, "r²SCAN+rVV10": 0.51, "optB88-vdW": 0.59, "RPBE": 0.47, "range": "0.12 eV, 23% of their mean size (0.08 eV without RPBE)", "signs": "agree"}, "rates": {"about": "By transition-state theory, at kT/h over the highest in free energy of the top and the two sides, with no tunnelling, diffusion or count of equivalent paths. Where two fragments meet, a constant is per site, and is to be multiplied by both coverages. The adsorbate's atoms vibrate harmonically on a rigid slab, with imaginary modes and those under 50 cm⁻¹ raised to that, which understates the entropy of what is loosely bound.", "°C": [200, 300, 400], "forward": {"rev-vdW-DF2_zero_point_change_to_the_top_eV": -0.02, "rev-vdW-DF2_prefactor_over_the_top_at_300_°C_per_s": "2.9e+12", "log10_rate_constant_per_s": {"rev-vdW-DF2": [3.4, 5.0, 6.1], "r²SCAN+rVV10": [2.1, 3.9, 5.2], "optB88-vdW": [3.4, 5.0, 6.1], "RPBE": [3.0, 4.7, 5.8], "range": [1.3, 1.1, 0.9], "range_without_RPBE": [1.3, 1.1, 0.9]}}, "backward": {"rev-vdW-DF2_zero_point_change_to_the_top_eV": 0.02, "rev-vdW-DF2_prefactor_over_the_top_at_300_°C_per_s": "5.4e+11", "log10_rate_constant_per_s": {"rev-vdW-DF2": [8.1, 8.7, 9.1], "r²SCAN+rVV10": [6.4, 7.3, 8.0], "optB88-vdW": [8.6, 9.1, 9.5], "RPBE": [6.9, 7.7, 8.3], "range": [2.2, 1.8, 1.5], "range_without_RPBE": [2.2, 1.8, 1.5]}}}, "in_rev-vdW-DF2": {"apart": {"Al(C2H5)(acac)*": "Al to 3 Al; O to 1 Al (×2); C to 1 Al", "Al(C2H5)*": "Al to 4 Al and 1 Cu", "acac*": "C to 1 Al (×2); O to 2 Al; O to 1 Al"}, "along_the_path": {"before": {"eV_against_the_top_on_the_structures_mesh": -0.77, "parting_Al1–O14_Å": 1.9, "bonded": "Al to 3 Al; O to 1 Al (×2); C to 1 Al"}, "top": {"eV_against_the_top_on_the_structures_mesh": 0.0, "parting_Al1–O14_Å": 1.88, "bonded": "Al to 2 Al; O to 1 Al; C to 1 Al; O to 2 Al"}, "after": {"eV_against_the_top_on_the_structures_mesh": -0.46, "parting_Al1–O14_Å": 1.86, "bonded": "Al to 3 Al and 1 Cu; O to 1 Al; C to 1 Al; O to 2 Al"}}, "at_the_top": {"bonds_to_the_slab_Å": {"Al1–Al(s)": [2.57, 2.96], "O14–Al(s)": [1.94], "C17–Al(s)": [2.1], "O22–Al(s)": [1.84, 1.96]}, "own_bonds_Å": {"Al1–C2": 1.98, "C2–C5": 1.53, "C9–C13": 1.49, "Al1–O14": 1.88, "C13–O14": 1.42, "C13–C15": 1.35, "C15–C17": 1.48, "C17–C18": 1.52, "C17–O22": 1.5}, "bader_charge_e": -2.2, "bader_charges_e": {"Al1": 1.11, "C2": -0.67, "C5": 0.04, "C9": 0.04, "C13": 0.37, "O14": -1.46, "C15": -0.04, "C17": -0.16, "C18": 0.02, "O22": -1.44}, "work_function_eV": {"clean": 4.06, "with_it": 3.75}, "largest_move_of_a_slab_atom_Å": 0.35, "wavenumbers_cm-1": "57i 49 73 80 98 124 141 145 153 196 208 222 236 241 255 261 315 347 383 430 477 487 516 554 572 593 689 719 816 852 903 916 938 985 1002 1005 1019 1054 1131 1161 1175 1219 1269 1344 1361 1363 1393 1409 1418 1427 1429 1454 1459 1637 2886 2899 2905 2928 2931 2963 2975 2978 2996 3004 3032 3059", "structure_Å": "Al1 0.00 0.00 2.35; C2 -0.46 -0.24 4.26; H3 -1.51 0.10 4.34; H4 -0.53 -1.35 4.36; C5 0.38 0.34 5.40; H6 1.40 -0.07 5.39; H7 0.46 1.43 5.34; H8 -0.05 0.10 6.39; C9 3.40 1.23 3.66; H10 4.23 0.92 4.31; H11 2.60 1.66 4.28; H12 3.76 2.03 2.99; C13 2.89 0.08 2.86; O14 1.80 0.43 2.03; C15 3.45 -1.15 2.79; H16 4.33 -1.31 3.42; C17 3.07 -2.31 1.96; C18 2.81 -3.54 2.83; H19 2.58 -4.43 2.23; H20 3.71 -3.76 3.43; H21 1.97 -3.35 3.53; O22 1.80 -1.99 1.21; Al(s) -1.12 -0.82 0.19; Al(s) 2.07 -0.30 0.25; Al(s) 4.34 -2.63 0.32; Al(s) 1.18 -3.18 -0.06"}}, "notes": ["Whatever has over nine atoms other than H is in a wider cell than the rest. Each energy is taken against its own cell's clean slab."], "notes_on_the_results": {"doubts": ["acac* moves an atom of the slab by 0.8 Å, so it doesn't simply lie on the face as that was cut."]}, "run_times": ["a search for a fragment's poses with the learned potential PET-MAD (132 atoms): 1,146 s on 16 vCPUs (Intel Xeon).", "a search for a step's saddles with the learned potential PET-MAD, 2 runs (132 atoms): 2,287 to 3,543 s each on 16 vCPUs (AMD EPYC).", "rev-vdW-DF2 search for a saddle and its ends in our DFT code, with the learned potential PET-MAD choosing the steps, 2 runs (132 atoms): 888 to 2,693 s each on 16 vCPUs (AMD EPYC).", "rev-vdW-DF2 relaxation of a slab in our DFT code (110 atoms): 31 s on 16 vCPUs (AMD EPYC).", "rev-vdW-DF2 single point on a slab in our DFT code, with a search for lower electronic states, 3 runs (110 to 132 atoms): 26 to 293 s each on 16 vCPUs (AMD EPYC).", "r²SCAN+rVV10 single point on a slab in our DFT code, with a search for lower electronic states, 2 runs (110 to 132 atoms): 165 to 316 s each on 16 vCPUs (AMD EPYC, Intel Xeon).", "optB88-vdW single point on a slab in our DFT code, with a search for lower electronic states, 2 runs (110 to 132 atoms): 61 to 95 s each on 16 vCPUs (AMD EPYC).", "RPBE single point on a slab in our DFT code, with a search for lower electronic states, 2 runs (110 to 132 atoms): 47 to 101 s each on 16 vCPUs (AMD EPYC).", "searches for saddles and their ends with a learned potential, and not DFT (132 atoms): 16 s on one shared H100.", "rev-vdW-DF2 force constants of an adsorbate by finite differences in our DFT code, 4 runs (132 atoms): 710 to 1,080 s each on 16 vCPUs (AMD EPYC)."]}